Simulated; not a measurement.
{"formula": "CeRhIn5", "space_group": "P4/mmm", "property": "the elastic constants, and the bulk, shear and Young's moduli, in a hybrid", "method": {"name": "small strains in a hybrid, starting from the crystal as relaxed in HSEsol", "program": "dft", "run_in": "HSEsol", "as_run": ["There are no elastic constants in HSEsol. It has moments and next to no gap there, and r²SCAN doesn't end in one state on the two k-meshes, so it can't correct for the coarse one."], "in_general": "The crystal is strained slightly along each independent direction, in the hybrid that relaxed it and its own magnetic order. Each cell's atoms are relaxed on a coarse k-mesh, and r²SCAN's change of stress on a fine one corrects for that, except in a magnetic or correlated insulator, or where a strain nearly closes r²SCAN's gap. The moduli are Hill's means at 0 K. The DFT code relaxes the crystal and each strained cell's atoms, and gives the stresses. Our own scripts combine them and fit the constants."}, "values": {"bulk_modulus_in_GPa": null, "shear_modulus_in_GPa": null, "Young's_modulus_in_GPa": null}, "structure": {"cell": {"a": 4.622, "c": 7.495}, "sites": [["Ce", "1a", 0, 0, 0], ["Rh", "1b", 0, 0, 0.5], ["In", "1c", 0.5, 0.5, 0], ["In", "4i", 0, 0.5, 0.3047]], "relaxed_in": "HSEsol", "starting_structure": "a calculated one from the Materials Project"}, "notes_on_the_results": {"notes": ["There are no elastic constants in HSEsol. It has moments and next to no gap there, and r²SCAN doesn't end in one state on the two k-meshes, so it can't correct for the coarse one."]}}